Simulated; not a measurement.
{"material": "amorphous Sc₂O₃ on monolayer MoTe₂", "family": "amorphous insulators on monolayer channels", "design": {"channel": "MoTe2", "host": "Sc", "guest": null, "share": 0.3, "nitrogen": 0}, "what": "one periodic stack of amorphous Sc₂O₃ and monolayer MoTe₂, with two interfaces", "formula": "Mo12Sc58H8O91Te24", "method": "A stack is periodic, with one perfect trigonal prismatic sheet of 12 formula units between the two faces of a film of the insulator. The film was melted and quenched alone by the learned potential PET-MAD, with every mass set to 25 u, and four hydrogens on each face, which extra anions balance (two H₂O in an oxide). Restraints kept it within 21 Å, the anions apart, and each hydrogen on an anion near its face. That potential, with D3's dispersion, laid the sheet on the film and set the stack's height. Then r²SCAN+rVV10 relaxed its atoms for up to about eight steps at Γ, and r²SCAN at one other k-point lined up the sheet and the film's middle by the potentials at their atoms. The insulator's edges are medians over 6 cells of the glass alone, which PET-MAD quenched and r²SCAN relaxed. They are from PBE0 with 1/ε∞ of exact exchange, in one snapshot of PET-MAD's zero-point and 300 K vibrations. The sheet is cut from the 2H crystal, as r²SCAN+rVV10 relaxes that. Its edges are the free sheet's in HSE06, each moved as spin–orbit coupling moves r²SCAN's. The code is our DFT code, but for the crystal, the spin–orbit shifts and the glass's ε∞, which are VASP's.", "check_against_measurements": {"summary": "This method failed its check, against 20 barriers for holes by photoemission on MoS₂ and WS₂ of one or more layers. A change of insulator was 1.31 eV off (root mean square), where 0.5 was allowed and predicting no change gives 1.28. The values were 1.0 eV off, and the worst, one each of TiO₂ and ZnO, 2.5 eV. Three changes of channel on silica were 0.95 eV off, against 0.57. Six conduction edges by internal photoemission were from 0.4 eV too low to 1.4 eV too high. These figures are from before hydrogen was tethered to the anions in the melt. The channel's gap, which the barrier for electrons subtracts, is unchecked, as are the density, the permittivity and the bonds.", "properties": {}}, "caveats": ["The barriers rest on the dipoles of the film's faces, which the potential and the assumed amount of hydrogen set, and the standard errors leave that out. The potential feels no long-range field, and nothing keeps a film unpolarised. So a stack's barriers are for the film's middle, between faces whose own can differ by 2 eV. An insulator that is grown on a sheet may meet it quite differently, and its screening of the sheet's gap isn't included.", "A stack has a gap if r²SCAN gives it over 0.3 eV at its one k-point. The others are averaged in, and the mean is unsound if they are the majority.", "By our own rule, a cell is partly crystallised if its cations' strongest Bragg peak is over half a perfect crystal's. Glassy ones have 0.15 to 0.4 of it, and some lie between.", "The hybrid's gaps of these glasses can miss those of real films by about 2 eV either way. Silica's is 9.9 eV against a measured 8.9 (Afanas'ev and Stesmans, 2000).", "The quick quench leaves defects in some films, such as molecules of water, or silicon with under four anions."], "this_stack": {"electron_barrier_ev": 2.398, "hole_barrier_ev": 2.006, "r2scan_gap_at_one_k_point_ev": 1.498}, "mean_of_all_stacks": {"electron_barrier_ev": 2.34, "hole_barrier_ev": 2.064, "percent_with_a_gap": 100.0}, "partly_crystallised": false, "strongest_bragg_peak_of_the_cations": 0.297, "closest_pair_across_without_hydrogen": {"atoms": "Te–O", "angstrom": 3.1}, "hydrogens_on_no_anion": 0, "oxygens_with_two_or_more_hydrogens": 0, "quench_ps": 14.7, "structure_from_learned_potential": {"lattice_angstrom": [[12.271, 0.0, 0.0], [-6.135, 10.627, 0.0], [0.0, 0.0, 22.877]], "sites_fractional": [["Mo", 0.1551, 0.703, 0.0787], ["Te", 0.8232, 0.371, 0.9968], ["Te", 0.8243, 0.3697, 0.1555], ["Mo", 0.324, 0.0387, 0.0791], ["Te", 0.9895, 0.7031, 0.9994], ["Te", 0.9883, 0.7054, 0.1562], ["Mo", 0.1571, 0.2048, 0.0767], ["Te", 0.8226, 0.8692, 0.9965], ["Te", 0.8236, 0.8767, 0.1517], ["Mo", 0.3212, 0.5365, 0.0773], ["Te", 0.9924, 0.2056, 0.9964], ["Te", 0.9882, 0.202, 0.1532], ["Mo", 0.4899, 0.8738, 0.0777], ["Te", 0.1567, 0.5389, 0.9979], ["Te", 0.1542, 0.5341, 0.156], ["Mo", 0.4908, 0.3705, 0.0773], ["Te", 0.1592, 0.0399, 0.0], ["Te", 0.1552, 0.0373, 0.1562], ["Mo", 0.6567, 0.7038, 0.0764], ["Te", 0.3247, 0.3716, 0.9982], ["Te", 0.324, 0.3705, 0.1551], ["Mo", 0.8223, 0.0395, 0.0732], ["Te", 0.4884, 0.7052, 0.0005], ["Te", 0.4894, 0.7057, 0.1541], ["Mo", 0.6576, 0.205, 0.0763], ["Te", 0.3198, 0.8707, 0.0013], ["Te", 0.3234, 0.8708, 0.1575], ["Mo", 0.8237, 0.5367, 0.0771], ["Te", 0.4891, 0.2032, 0.9987], ["Te", 0.493, 0.2053, 0.1564], ["Mo", 0.9901, 0.8715, 0.0764], ["Te", 0.6559, 0.5354, 0.9986], ["Te", 0.6584, 0.5381, 0.155], ["Mo", 0.9899, 0.3706, 0.0757], ["Te", 0.6532, 0.0374, 0.9965], ["Te", 0.659, 0.0394, 0.1546], ["Sc", 0.2562, 0.1795, 0.7831], ["O", 0.4547, 0.9524, 0.5397], ["Sc", 0.1347, 0.607, 0.7999], ["Sc", 0.528, 0.8939, 0.7972], ["O", 0.0715, 0.789, 0.5595], ["O", 0.6144, 0.121, 0.6239], ["O", 0.3014, 0.9693, 0.6626], ["Sc", 0.0048, 0.4795, 0.6767], ["O", 0.8714, 0.8632, 0.5639], ["O", 0.3949, 0.8665, 0.8631], ["O", 0.6484, 0.6709, 0.4757], ["Sc", 0.096, 0.7807, 0.4636], ["O", 0.4099, 0.5347, 0.6855], ["Sc", 0.2832, 0.9512, 0.8325], ["O", 0.1461, 0.1025, 0.3761], ["O", 0.029, 0.5075, 0.5871], ["O", 0.6435, 0.8399, 0.5987], ["Sc", 0.2321, 0.755, 0.3452], ["O", 0.9871, 0.4439, 0.7685], ["Sc", 0.3163, 0.2658, 0.3595], ["O", 0.3985, 0.2141, 0.7238], ["O", 0.5209, 0.5839, 0.271], ["O", 0.7594, 0.5792, 0.5467], ["Sc", 0.0632, 0.9578, 0.5596], ["O", 0.4338, 0.5416, 0.3877], ["O", 0.0926, 0.8116, 0.3335], ["Sc", 0.8651, 0.0226, 0.7962], ["Sc", 0.5905, 0.5504, 0.3476], ["O", 0.7594, 0.6422, 0.8708], ["Sc", 0.3219, 0.1454, 0.6383], ["O", 0.5054, 0.3651, 0.3423], ["O", 0.1129, 0.883, 0.8832], ["O", 0.1507, 0.6269, 0.4157], ["O", 0.8043, 0.2862, 0.4114], ["O", 0.6173, 0.1929, 0.3285], ["O", 0.3216, 0.6128, 0.5959], ["O", 0.9287, 0.7954, 0.4314], ["Sc", 0.7091, 0.767, 0.8462], ["Sc", 0.8131, 0.6336, 0.6965], ["O", 0.3602, 0.1386, 0.838], ["O", 0.852, 0.3138, 0.6562], ["O", 0.8892, 0.1871, 0.767], ["O", 0.158, 0.6542, 0.7039], ["Sc", 0.7429, 0.9058, 0.3049], ["Sc", 0.4615, 0.7057, 0.3098], ["Sc", 0.7786, 0.1083, 0.433], ["O", 0.2978, 0.1429, 0.2871], ["Sc", 0.4719, 0.7983, 0.5729], ["O", 0.9015, 0.1428, 0.6204], ["O", 0.6464, 0.6778, 0.7697], ["Sc", 0.4022, 0.8638, 0.4575], ["O", 0.2844, 0.0538, 0.5604], ["O", 0.2041, 0.3076, 0.3001], ["Sc", 0.8359, 0.0086, 0.5541], ["O", 0.3829, 0.1455, 0.396], ["O", 0.9893, 0.7976, 0.6953], ["Sc", 0.1608, 0.8318, 0.7139], ["Sc", 0.3354, 0.4544, 0.5983], ["O", 0.5194, 0.3008, 0.6194], ["O", 0.3076, 0.2921, 0.4578], ["Sc", 0.8105, 0.264, 0.3247], ["O", 0.7819, 0.9474, 0.4654], ["Sc", 0.6594, 0.8047, 0.6963], ["Sc", 0.4723, 0.3999, 0.6933], ["Sc", 0.0969, 0.2257, 0.64], ["Sc", 0.783, 0.1406, 0.6926], ["O", 0.9587, 0.4487, 0.3309], ["Sc", 0.0207, 0.1544, 0.3397], ["O", 0.9382, 0.5865, 0.4729], ["O", 0.8367, 0.9435, 0.7168], ["O", 0.9586, 0.2478, 0.2884], ["O", 0.298, 0.2978, 0.6432], ["Sc", 0.1015, 0.4251, 0.3055], ["O", 0.094, 0.1668, 0.7331], ["O", 0.6343, 0.7578, 0.3545], ["Sc", 0.7822, 0.6149, 0.4529], ["Sc", 0.6486, 0.5089, 0.8031], ["Sc", 0.6873, 0.3235, 0.6565], ["Sc", 0.1782, 0.5547, 0.5343], ["O", 0.4555, 0.4226, 0.7841], ["O", 0.7723, 0.1378, 0.5224], ["O", 0.285, 0.4962, 0.4854], ["O", 0.1112, 0.0547, 0.6364], ["O", 0.4927, 0.4864, 0.5561], ["Sc", 0.1219, 0.2968, 0.4786], ["O", 0.4607, 0.7427, 0.7444], ["Sc", 0.3193, 0.6516, 0.6835], ["O", 0.1613, 0.2578, 0.8328], ["O", 0.109, 0.3845, 0.6826], ["Sc", 0.6216, 0.7998, 0.439], ["O", 0.165, 0.7822, 0.7954], ["Sc", 0.9746, 0.4606, 0.4215], ["O", 0.476, 0.757, 0.4897], ["O", 0.5749, 0.0059, 0.4269], ["O", 0.1705, 0.9928, 0.7614], ["Sc", 0.5447, 0.0028, 0.3361], ["Sc", 0.6053, 0.1343, 0.5379], ["Sc", 0.0812, 0.3256, 0.7654], ["O", 0.0215, 0.0933, 0.5209], ["O", 0.6446, 0.2037, 0.7263], ["O", 0.8714, 0.5383, 0.651], ["O", 0.2445, 0.7434, 0.5208], ["O", 0.8484, 0.5938, 0.7794], ["O", 0.2397, 0.5222, 0.7894], ["O", 0.0166, 0.3856, 0.4932], ["O", 0.9129, 0.957, 0.3456], ["O", 0.8993, 0.8808, 0.8253], ["Sc", 0.5215, 0.2046, 0.7841], ["O", 0.4062, 0.7693, 0.381], ["O", 0.6956, 0.9296, 0.8313], ["O", 0.261, 0.6072, 0.3071], ["Sc", 0.9837, 0.9925, 0.4387], ["O", 0.5155, 0.2142, 0.4939], ["O", 0.651, 0.4511, 0.7139], ["Sc", 0.9293, 0.5979, 0.5666], ["Sc", 0.5673, 0.2741, 0.3966], ["O", 0.6281, 0.9676, 0.7155], ["O", 0.7037, 0.6856, 0.6544], ["O", 0.3575, 0.9322, 0.3136], ["O", 0.7517, 0.0655, 0.3425], ["O", 0.8062, 0.78, 0.2697], ["Sc", 0.3147, 0.1317, 0.4779], ["Sc", 0.9155, 0.7811, 0.3416], ["Sc", 0.893, 0.3039, 0.5676], ["O", 0.2618, 0.8826, 0.4199], ["O", 0.4433, 0.0016, 0.7735], ["O", 0.6044, 0.4418, 0.4503], ["Sc", 0.6033, 0.3888, 0.5402], ["O", 0.7713, 0.6062, 0.3631], ["O", 0.5668, 0.8775, 0.2792], ["O", 0.9726, 0.1612, 0.4213], ["Sc", 0.7015, 0.7071, 0.5686], ["O", 0.5058, 0.6695, 0.8585], ["O", 0.1545, 0.3418, 0.5681], ["O", 0.1332, 0.3959, 0.3878], ["Sc", 0.4539, 0.4863, 0.4701], ["O", 0.3916, 0.828, 0.6443], ["Sc", 0.2816, 0.5669, 0.4056], ["Sc", 0.0199, 0.9737, 0.7114], ["O", 0.6623, 0.3575, 0.8291], ["O", 0.7408, 0.3389, 0.5598], ["Sc", 0.9452, 0.732, 0.8436], ["Sc", 0.4942, 0.0077, 0.685], ["Sc", 0.2449, 0.9954, 0.3474], ["O", 0.1304, 0.9721, 0.4749], ["Sc", 0.4267, 0.5716, 0.78], ["Sc", 0.854, 0.4476, 0.8182], ["O", 0.993, 0.5834, 0.8612], ["Sc", 0.2809, 0.8856, 0.5801], ["H", 0.4622, 0.5089, 0.2502], ["H", 0.7441, 0.7035, 0.2513], ["H", 0.3786, 0.1671, 0.2701], ["H", 0.2168, 0.2765, 0.2633], ["H", 0.1964, 0.3017, 0.8689], ["H", 0.4583, 0.6551, 0.8939], ["H", 0.0925, 0.9472, 0.8924], ["H", 0.3916, 0.8324, 0.9013]]}, "structure_after_r2scan": {"lattice_angstrom": [[12.271, 0.0, 0.0], [-6.135, 10.627, 0.0], [0.0, 0.0, 22.877]], "sites_fractional": [["Mo", 0.1383, 0.7212, 0.0701], ["Te", 0.8015, 0.3885, 0.9893], ["Te", 0.8021, 0.3866, 0.1481], ["Mo", 0.2987, 0.0543, 0.0699], ["Te", 0.9692, 0.7196, 0.9929], ["Te", 0.9693, 0.7223, 0.1474], ["Mo", 0.1347, 0.2209, 0.0691], ["Te", 0.8001, 0.8855, 0.9891], ["Te", 0.8008, 0.8943, 0.1453], ["Mo", 0.2984, 0.5525, 0.071], ["Te", 0.9695, 0.2236, 0.9891], ["Te", 0.9646, 0.2198, 0.145], ["Mo", 0.4681, 0.8932, 0.0695], ["Te", 0.138, 0.5558, 0.9903], ["Te", 0.1325, 0.5523, 0.1495], ["Mo", 0.4689, 0.3888, 0.0713], ["Te", 0.1348, 0.0567, 0.9903], ["Te", 0.1323, 0.0542, 0.1489], ["Mo", 0.6356, 0.7202, 0.0696], ["Te", 0.3033, 0.3892, 0.9918], ["Te", 0.2998, 0.3861, 0.1489], ["Mo", 0.7973, 0.0552, 0.0656], ["Te", 0.4658, 0.7217, 0.9938], ["Te", 0.4675, 0.7236, 0.1472], ["Mo", 0.6359, 0.2217, 0.0685], ["Te", 0.3005, 0.8901, 0.9905], ["Te", 0.3017, 0.8896, 0.1495], ["Mo", 0.8011, 0.5522, 0.0696], ["Te", 0.4669, 0.2225, 0.9913], ["Te", 0.469, 0.22, 0.1482], ["Mo", 0.9683, 0.8902, 0.0688], ["Te", 0.6341, 0.5512, 0.9916], ["Te", 0.6381, 0.5554, 0.1486], ["Mo", 0.9689, 0.3905, 0.0681], ["Te", 0.631, 0.0559, 0.9878], ["Te", 0.6363, 0.0572, 0.1476], ["Sc", 0.2793, 0.2019, 0.787], ["O", 0.456, 0.9541, 0.5446], ["Sc", 0.1623, 0.6129, 0.8027], ["Sc", 0.5151, 0.8671, 0.8013], ["O", 0.0754, 0.7862, 0.5556], ["O", 0.638, 0.0923, 0.6271], ["O", 0.2994, 0.9335, 0.6602], ["Sc", 0.0195, 0.4824, 0.6798], ["O", 0.8718, 0.8579, 0.5599], ["O", 0.3372, 0.7638, 0.8476], ["O", 0.6502, 0.6637, 0.4765], ["Sc", 0.0851, 0.7836, 0.4541], ["O", 0.4186, 0.5078, 0.6895], ["Sc", 0.266, 0.9498, 0.8241], ["O", 0.1462, 0.1011, 0.3757], ["O", 0.0329, 0.5058, 0.5903], ["O", 0.651, 0.8421, 0.5913], ["Sc", 0.2392, 0.7565, 0.3508], ["O", 0.0125, 0.4453, 0.7706], ["Sc", 0.3179, 0.2643, 0.363], ["O", 0.4038, 0.1947, 0.7236], ["O", 0.5083, 0.5843, 0.2689], ["O", 0.7664, 0.5772, 0.5473], ["Sc", 0.0599, 0.9556, 0.56], ["O", 0.4442, 0.5513, 0.391], ["O", 0.093, 0.8094, 0.3516], ["Sc", 0.8085, 0.0098, 0.7884], ["Sc", 0.5882, 0.5537, 0.3431], ["O", 0.7912, 0.6514, 0.8738], ["Sc", 0.2782, 0.1005, 0.6554], ["O", 0.5056, 0.3678, 0.3464], ["O", 0.0987, 0.8913, 0.8753], ["O", 0.1623, 0.6362, 0.4217], ["O", 0.8184, 0.2903, 0.4135], ["O", 0.6258, 0.2016, 0.3309], ["O", 0.3355, 0.6011, 0.6053], ["O", 0.9215, 0.7953, 0.4323], ["Sc", 0.7285, 0.7606, 0.8421], ["Sc", 0.8019, 0.6323, 0.7049], ["O", 0.359, 0.1326, 0.8397], ["O", 0.8644, 0.3173, 0.6612], ["O", 0.8958, 0.1899, 0.767], ["O", 0.1789, 0.6563, 0.707], ["Sc", 0.745, 0.91, 0.303], ["Sc", 0.463, 0.7132, 0.3094], ["Sc", 0.7849, 0.1113, 0.4334], ["O", 0.3018, 0.1404, 0.2919], ["Sc", 0.4599, 0.7869, 0.5745], ["O", 0.9112, 0.1506, 0.6169], ["O", 0.6723, 0.6498, 0.7722], ["Sc", 0.4202, 0.8761, 0.4597], ["O", 0.2721, 0.0514, 0.5678], ["O", 0.2121, 0.3147, 0.3043], ["Sc", 0.8319, 0.0031, 0.5543], ["O", 0.3852, 0.1472, 0.4021], ["O", 0.9752, 0.7939, 0.7051], ["Sc", 0.1439, 0.8121, 0.7123], ["Sc", 0.3476, 0.4415, 0.603], ["O", 0.5517, 0.3164, 0.624], ["O", 0.3093, 0.2905, 0.4592], ["Sc", 0.8203, 0.2717, 0.3271], ["O", 0.787, 0.9484, 0.464], ["Sc", 0.6481, 0.817, 0.6832], ["Sc", 0.4811, 0.3756, 0.6921], ["Sc", 0.1016, 0.2197, 0.6407], ["Sc", 0.7905, 0.1378, 0.6866], ["O", 0.9698, 0.456, 0.3346], ["Sc", 0.0232, 0.152, 0.3392], ["O", 0.9401, 0.5865, 0.4712], ["O", 0.8282, 0.9578, 0.7039], ["O", 0.968, 0.2548, 0.291], ["O", 0.3015, 0.2746, 0.6414], ["Sc", 0.1125, 0.4313, 0.3104], ["O", 0.1174, 0.1747, 0.7339], ["O", 0.6377, 0.7609, 0.352], ["Sc", 0.7819, 0.6084, 0.453], ["Sc", 0.6632, 0.4933, 0.8114], ["Sc", 0.7107, 0.3425, 0.6627], ["Sc", 0.1891, 0.5422, 0.5454], ["O", 0.4578, 0.3886, 0.7877], ["O", 0.7775, 0.1369, 0.5221], ["O", 0.298, 0.4984, 0.4894], ["O", 0.0899, 0.0345, 0.642], ["O", 0.502, 0.481, 0.5568], ["Sc", 0.1295, 0.2967, 0.4802], ["O", 0.495, 0.7256, 0.7498], ["Sc", 0.3366, 0.6338, 0.6934], ["O", 0.1904, 0.2845, 0.8339], ["O", 0.1184, 0.3818, 0.6816], ["Sc", 0.6289, 0.7942, 0.4388], ["O", 0.1382, 0.7654, 0.7954], ["Sc", 0.9889, 0.4633, 0.4252], ["O", 0.4876, 0.7634, 0.4892], ["O", 0.5814, 0.0202, 0.4276], ["O", 0.1849, 0.9915, 0.7531], ["Sc", 0.552, 0.0112, 0.3368], ["Sc", 0.614, 0.1316, 0.5445], ["Sc", 0.0916, 0.3217, 0.765], ["O", 0.0243, 0.0931, 0.5221], ["O", 0.6381, 0.1938, 0.723], ["O", 0.8783, 0.5447, 0.6552], ["O", 0.2719, 0.732, 0.5387], ["O", 0.8582, 0.5693, 0.7848], ["O", 0.2662, 0.5274, 0.78], ["O", 0.0259, 0.3847, 0.4979], ["O", 0.9118, 0.957, 0.3465], ["O", 0.8975, 0.9134, 0.8085], ["Sc", 0.5272, 0.1927, 0.787], ["O", 0.4138, 0.7762, 0.3829], ["O", 0.6673, 0.8968, 0.8439], ["O", 0.2647, 0.6154, 0.3088], ["Sc", 0.9844, 0.9947, 0.4398], ["O", 0.5169, 0.2097, 0.5008], ["O", 0.6602, 0.4422, 0.7209], ["Sc", 0.9351, 0.5971, 0.5679], ["Sc", 0.5693, 0.2743, 0.3998], ["O", 0.6426, 0.9759, 0.7349], ["O", 0.7006, 0.6879, 0.6556], ["O", 0.3592, 0.9352, 0.3203], ["O", 0.7563, 0.07, 0.3425], ["O", 0.814, 0.7894, 0.2669], ["Sc", 0.3208, 0.134, 0.4854], ["Sc", 0.9123, 0.783, 0.3429], ["Sc", 0.9013, 0.3026, 0.57], ["O", 0.272, 0.8886, 0.4317], ["O", 0.4394, 0.9872, 0.7809], ["O", 0.6115, 0.4353, 0.4525], ["Sc", 0.6138, 0.3862, 0.5437], ["O", 0.768, 0.6098, 0.362], ["O", 0.5707, 0.885, 0.2792], ["O", 0.9802, 0.1653, 0.421], ["Sc", 0.7038, 0.7018, 0.5691], ["O", 0.5332, 0.6181, 0.8627], ["O", 0.1671, 0.3427, 0.5703], ["O", 0.1429, 0.4084, 0.3938], ["Sc", 0.4626, 0.4835, 0.4715], ["O", 0.4545, 0.8211, 0.6613], ["Sc", 0.2954, 0.5778, 0.4135], ["Sc", 0.0025, 0.9676, 0.7264], ["O", 0.6769, 0.3377, 0.8324], ["O", 0.7501, 0.3342, 0.564], ["Sc", 0.9695, 0.7013, 0.8481], ["Sc", 0.5044, 0.0024, 0.6892], ["Sc", 0.2493, 0.9982, 0.3558], ["O", 0.1325, 0.9743, 0.4737], ["Sc", 0.4458, 0.5497, 0.7815], ["Sc", 0.8697, 0.4269, 0.8194], ["O", 0.0084, 0.564, 0.8666], ["Sc", 0.272, 0.8832, 0.5743], ["H", 0.4408, 0.5096, 0.2511], ["H", 0.7592, 0.7145, 0.245], ["H", 0.3824, 0.1628, 0.275], ["H", 0.2265, 0.2878, 0.2667], ["H", 0.2301, 0.338, 0.8671], ["H", 0.4908, 0.617, 0.8982], ["H", 0.0577, 0.9405, 0.8694], ["H", 0.352, 0.7336, 0.8842]]}, "definitions": "The barrier for holes is the channel's valence edge less the insulator's, and that for electrons is the insulator's conduction edge less the channel's. By our own rule, the glass's valence edge passes over one filled level for every 20 anions, which in oxides usually puts it 0.2 to 0.7 eV under the highest, and with nitrogen can put it further. Its conduction edge passes over up to as many empty levels that are spread over fewer than ten atoms.", "run_times": ["r²SCAN and HSE06 on the channel in our DFT code, 2 runs (3 to 12 atoms): 17 to 235 s each on 16 vCPUs (AMD EPYC, Intel Xeon).", "melt, quench and vibrations of the glass with PET-MAD, 6 runs (105 atoms): 959 to 2,937 s each on 4 vCPUs (AMD EPYC, Intel Xeon).", "r²SCAN relaxation of the glass in our DFT code, 6 runs (105 atoms): 75 to 466 s each on 16 vCPUs (AMD EPYC, Intel Xeon).", "levels of the glass in our DFT code, once with HSE06 and twice with dielectric-dependent PBE0, 6 runs (105 atoms): 253 to 497 s each on 16 vCPUs (AMD EPYC).", "melt and quench of the film with PET-MAD, 16 runs (157 atoms): 1,163 to 3,237 s each on 4 vCPUs (AMD EPYC, Intel Xeon).", "relaxation of the sheet on the film with PET-MAD and D3, 16 runs (193 atoms): 324 to 1,124 s each on 4 vCPUs (AMD EPYC, Intel Xeon).", "r²SCAN+rVV10 relaxation of the stack in our DFT code, 16 runs (193 atoms): 97 to 194 s each on 16 vCPUs (AMD EPYC)."]}